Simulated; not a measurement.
{"formula": "TiAuGaAl", "space_group": "Pmmm", "property": "Mössbauer parameters", "of": {"nucleus": "197Au"}, "method": {"name": "r²SCAN", "program": "dft", "known_error": "Those of linear gold(I) were 11 to 38% too small, and those of square-planar gold(III) up to 1.9 mm/s off, most of all where the measured one is near zero."}, "notes": ["Spin–orbit coupling is left out, which can move the gradients at and beside Au. In our tests it moved some heavy elements' by next to nothing, and Bi's in Bi₂Se₃ by over half.", "The line was fitted to shifts from −1.47 to +2.45 mm/s, so one outside that range may be further off."], "structure": {"cell": {"a": 3.851, "b": 3.96, "c": 4.135}, "sites": [["Ti", "1a", 0, 0, 0], ["Au", "1g", 0, 0.5, 0.5], ["Ga", "1f", 0.5, 0.5, 0], ["Al", "1d", 0.5, 0, 0.5]], "relaxed_in": "r²SCAN", "starting_structure": "a calculated one from the Alexandria database"}, "values": {"sites": {"Au": {"isomer_shift_mm_per_s": null, "quadrupole_splitting_mm_per_s": 2.17, "Vzz_1e21_V_per_m2": 19.9, "asymmetry": 0.42, "Vzz_axis": "along a"}}}, "ground_state": {"method": "r²SCAN", "program": "dft", "energy_above_hull_meV_per_atom": 19, "magnetic_order": "none"}, "notes_on_the_results": {"notes": ["The parameters are for atoms at rest. Velocities are for the γ ray of 77.3 keV. The splitting has the sign of eQVzz, for the ground level's tabulated quadrupole moment Q of +547 mb (Stone, IAEA, INDC(NDS)-0833, 2021).", "At Au the isomer shift comes out as +4.02 mm/s.", "By Löwdin's projections in the DFT code, Au's d orbitals hold 9.53 electrons, and dxy + dx²−y² − (dxz + dyz)/2 − dz² is −0.03, with z along the axis of Vzz. These counts move charge from anions to cations, so they compare only between sites with like neighbours, and to about 0.03 electron. A positive imbalance makes Vzz more positive, but uneven p orbitals, which aren't counted, often outweigh it.", "The isomer shift is against a source in Pt, from the density at the nucleus by a straight line that is fitted to the measured shifts of 12 sites. It misses those by nearly a fifth of their range, so the shift isn't given as a value."]}, "run_times": {"this_property": ["r²SCAN single point with electric field gradients (4 atoms, 15,200 k-points): 2.5 min on 4 vCPUs (Intel Xeon).", "r²SCAN single point with electric field gradients on a coarser k-mesh as a check (4 atoms, 5,880 k-points): 30 s on 4 vCPUs (Intel Xeon).", "r²SCAN single point (4 atoms, 3,168 k-points): 27 s on 4 vCPUs (AMD EPYC).", "Together these used 14 vCPU-minutes."]}}